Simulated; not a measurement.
{"formula": "Zr3Cu2Zn4", "space_group": "Cccm", "property": "magnetic ground state among collinear orders", "method": {"name": "r²SCAN", "program": "dft", "known_error": "On metals with no moment on V to Ni or in an f shell in our tests, it told rightly whether a magnet has a net moment or is an antiferromagnet in 4 of 7, gave moments to 7 of 18 that have no magnetic order, and made weak magnets' moments several times too large. Its competing phases and elements may have used any of our builds. Put on one zero, their energies agreed within 0.13 meV per atom in nine of ten, but about one magnetic run in fifty ended in another state."}, "notes": ["The moments are spins alone, and a site's is that within a sphere whose radius is about 0.4 of its atom's shortest bond.", "A label such as Zr1 counts that element's sites, in the structure's order.", "The polarisation is averaged over about 0.1 eV."], "caution": "Some of these results are doubtful; see the notes after them.", "structure": {"cell": {"a": 7.414, "b": 12.843, "c": 6.229}, "sites": [["Zr", "4a", 0, 0, 0.25], ["Zr", "8h", 0, 0.3284, 0.25], ["Cu", "8l", 0.1678, 0.1663, 0], ["Zn", "8l", 0.1652, 0.4984, 0], ["Zn", "8l", 0.1662, 0.8349, 0]], "relaxed_in": "r²SCAN", "starting_structure": "a calculated one from the Alexandria database"}, "values": {"magnetic_order": "ferrimagnetic", "kind_of_order_is_decided_in_this_method": false, "net_moment_μB_per_formula_unit": 0.2, "magnetisation_T": 0.016, "site_moments_μB": {"Zr1": -0.25, "Zr2": 0.17}, "spin_polarisation_at_fermi_level_percent": 3, "list_of_orders": [{"order": "the ground state's order (spins opposed in all of the Zr1–Zr2 pairs at 4.23 Å, none of the Zr2–Zr2 pairs at 4.23 Å and all of the Zr1–Zr2 pairs at 4.32 Å)", "energy_meV_per_magnetic_atom": -4.9}, {"order": "spins opposed in half of the Zr1–Zr2 pairs at 4.23 Å, all of the Zr2–Zr2 pairs at 4.23 Å and half of the Zr1–Zr2 pairs at 4.32 Å", "energy_meV_per_magnetic_atom": -4.5}, {"order": "spins opposed in all of the Zr2–Zr2 pairs at 4.23 Å (0.2 μB on only 2/3 of the Zr)", "energy_meV_per_magnetic_atom": -3.4}, {"order": "no moments", "energy_meV_per_magnetic_atom": 0}]}, "ground_state": {"method": "r²SCAN", "program": "dft", "energy_above_hull_meV_per_atom": 65}, "notes_on_the_results": {"notes": ["By their coarse meshes of k-points, the list's energies can be several meV off.", "The crystal lies 65 meV per atom above another structure of this formula, one from our own calculations in space group P-6.", "The magnetic order is undecided, since the lowest states are too close to rank with confidence. The values are for one of them. Spins are parallel out to 3.11 Å, and opposed in all of the Zr1–Zr2 pairs at 4.22 Å and in none of the Zr2–Zr2 pairs at 4.22 Å. DFT often gives a metal weak moments that the real one lacks, so this one's may not be real.", "This is the lowest state found from 32 collinear starts. The list's distances and energies, per Zr, are from rougher runs with fewer k-points, on the structure relaxed from parallel spins. With the two compared states relaxed and with the full k-points, this state lies 3.2 meV per Zr below the state without moments. The list leaves out further states, from −3.2 up."]}}